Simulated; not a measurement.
{"step": "(CH3)2NNH2* → CH3N(CH2)NH2* + H*", "covered_by": "Me-amd*, 4 in the cell, or 2.5 a nm²", "abbreviations": {"Me-amd": "N,N'-dimethylacetamidinate, C4H9N2"}, "face": "Rh(111)", "about": "Part of a network of reactions for the thermal atomic layer deposition of Rh on itself. The slab was cut from the crystal at rev-vdW-DF2's lattice (a = 3.811 Å), and is 6.6 Å thick, with its lowest 50% of atoms held. In rev-vdW-DF2's tests of this slab with Cl, CO and an adatom, a finer k-mesh than the energies' moved an energy of adsorption by up to 0.01 eV (0.6%), a wider cell (where the site was the same) by 0.04 eV (2.1%), and more held layers by 0.06 eV (3.0%), where the percentages are of those energies' mean size. The clean slab has no moment in rev-vdW-DF2, but r²SCAN+rVV10 has a magnetic state that is 3 meV an atom lower, which isn't used.", "method": "Plane-wave PAW DFT in our DFT code. rev-vdW-DF2 made the structures and vibrations, from starts that learned potentials proposed, and r²SCAN+rVV10, optB88-vdW and RPBE are single points on those structures. optB88-vdW is close kin to rev-vdW-DF2, so their agreement shows little. RPBE has no dispersion, so it binds large fragments too weakly, to the slab and to each other. A star marks what is adsorbed. Energies are electronic, with no zero-point energy unless they say so. PET-MAD ran with D3 dispersion. The slab is Rh100, with its lowest 50 atoms held, in a cell of 1.57 nm² by 25 Å, with a dipole correction. Its k-mesh is 2×2 shifted for structures and 3×3 for energies, which are extrapolated from a Gaussian smearing of 0.2 eV. Each energy had a search for lower electronic states. rev-vdW-DF2's also tested for a magnet, and the other methods have spin only where it found one. In a bond or a structure the slab's atoms are marked (s) and the layer's (l), and z is from the slab's highest atom under the layer alone. Atoms count as bonded within 1.22 times the sum of their covalent radii plus 0.1 Å, and hollows of different stacking aren't told apart. Wavenumbers are with the slab held still, so by the reduced mass the stretch of a bond to one of its atoms is too low, by up to about half where that atom is much the lighter. The layer is held still too, so the stretch of a heavy atom's bond to one of its light atoms can be several times too low. The layer's copies are spectators, and whatever the equation names is added to them. Every structure has that same count, which stay whole on the slab but are arranged anew, and its energy is taken against the layer alone, as its own search arranged it, which needn't be the lowest way. What is added can squeeze the spectators into the rest of a small cell, which can cost more than on a wide face at this coverage. Only a metal atom that is added, bare or in a complex, may bond to spectators, and not if one of its ligands is their like. Any other bond to one counts as another species, and so as another step. Whether such a layer would form, or last at a process's temperature, isn't tested here. Each reactant and product is at its lowest found, in a cell of its own with the whole layer.", "the_layer_alone_in_rev-vdW-DF2": {"copies_by_their_bonds": {"N to 1 Rh (×2)": 4}}, "search": "The learned potential PET-MAD began 18 scans and 40 guesses with the bonds half made, tried tops in 64 further arrangements of the spectators, and refined the lowest. DFT tried 3 of its lowest paths, and a lower one may exist. Moves between sites, of the spectators too, are taken to be faster than the step.", "known_errors": ["Against 15 barriers of small molecules on Ru, Rh, Ir and NiAl, derived from measurements (three are those of functionals that match molecular beams, one of them RPBE), the mean absolute error was 0.41 eV (46% of the mean size) in rev-vdW-DF2, 0.50 (55%) in r²SCAN+rVV10, 0.35 (39%) in optB88-vdW and 0.16 (18%) in RPBE. On average rev-vdW-DF2 put the 7 from the gas 0.56 eV (77%) too low, the 5 splittings on the surface 0.29 eV (31%) too low and the 3 recombinations 0.28 eV (22%) too high. In rev-vdW-DF2, 29 differences between them of over 0.2 eV (0.87 on average) were 58% off, and 86% had the right sign. So rev-vdW-DF2 missed our pass mark (0.2 eV and 25%, with differences under 50% off and 85% right in sign). RPBE met it. Trends between faces are barely tested. No measured case had a halogen, a precursor or a large ligand, or was on Mo or a silicide.", "That check is of clean faces. Among spectators only two values were checked, water's binding among O on Ru and CO's barrier to burning among O on Rh (with 0.44 of a layer, against the measured 0.5), and the mean absolute error was 0.18 eV (20% of the mean size) in rev-vdW-DF2, 0.33 (37%) in r²SCAN+rVV10, 0.18 (21%) in optB88-vdW and 0.27 (30%) in RPBE. These are too few for a pass.", "A lower arrangement may exist. A fragment that is no step's reactant has seldom had such a start.", "Of 161 random states and tops on covered faces, a search twice as long from another seed found one lower by over 0.1 eV for 29 (18%), by 1.12 eV at most, and only a higher one for 25. It found one for 1 of the 2 that had none.", "In 14 random cases with no spin in the narrower cells, VASP's r²SCAN+rVV10 gave the saddles' heights over their two ends within 0.008 eV of this program's on average (1.0% of their mean size), and 0.04 eV at worst."], "outcome": "The top is a saddle that was converged on DFT's forces, with a negative curvature along its mode. DFT relaxations from its two sides gave the structures before and after it. Those could stop at 0.05 eV/Å, so either may be a shelf and no true minimum.", "top_above_the_reactants_eV": {"covered": {"rev-vdW-DF2": 0.63, "r²SCAN+rVV10": 0.65, "optB88-vdW": 0.73, "RPBE": 0.73, "range": "0.10 eV, 15% of their mean size (0.10 eV without RPBE)"}, "clean": {"rev-vdW-DF2": 0.7, "r²SCAN+rVV10": 0.67, "optB88-vdW": 0.81, "RPBE": 0.85}}, "top_above_the_free_molecule_eV": {"covered": {"rev-vdW-DF2": -0.38, "r²SCAN+rVV10": -0.69, "optB88-vdW": -0.38, "RPBE": 1.79, "range": "2.48 eV, 306% of their mean size (0.31 eV without RPBE)", "signs": "differ, but only by RPBE's"}, "clean": {"rev-vdW-DF2": -1.01, "r²SCAN+rVV10": -1.32, "optB88-vdW": -0.92, "RPBE": 0.49}}, "rise_of_the_top_from_the_clean_face_eV": {"rev-vdW-DF2": 0.62, "r²SCAN+rVV10": 0.62, "optB88-vdW": 0.53, "RPBE": 1.3, "range": "0.77 eV, 100% of their mean size (0.09 eV without RPBE)", "signs": "agree"}, "rates": {"about": "By transition-state theory, at kT/h over the highest in free energy of the top and the two sides, with no tunnelling, diffusion or count of equivalent paths. Where two fragments meet, a constant is per site, and is to be multiplied by both coverages. The adsorbate's atoms vibrate harmonically on a rigid slab, with imaginary modes and those under 50 cm⁻¹ raised to that, which understates the entropy of what is loosely bound. They leave out the layer's own vibrations and the entropy of its arrangements. The products apart have no energy here, so no rise to them is counted.", "°C": [200, 300, 400], "forward": {"rev-vdW-DF2_zero_point_change_to_the_top_eV": -0.17, "rev-vdW-DF2_prefactor_over_the_top_at_300_°C_per_s": "4.6e+12", "log10_rate_constant_per_s": {"rev-vdW-DF2": [7.7, 8.6, 9.3], "r²SCAN+rVV10": [7.5, 8.4, 9.1], "optB88-vdW": [6.6, 7.7, 8.5], "RPBE": [6.6, 7.7, 8.5], "range": [1.1, 0.9, 0.8], "range_without_RPBE": [1.1, 0.9, 0.8]}}, "from_the_gas": {"about": "Of an ideal gas that is trapped at every collision, and then either leaves or takes this step, on 15 sites a nm². It assumes a free way to where the path begins, which may be a ready hole in the layer, so the real chance may be orders of magnitude lower.", "collisions_per_site_and_s_at_10_Pa": [10000.0, 9500.0, 8700.0], "log10_chance_per_collision_if_the_way_in_is_free": {"rev-vdW-DF2": [-0.7, -1.4, -1.9], "r²SCAN+rVV10": [0.0, 0.0, -0.1], "optB88-vdW": [-0.7, -1.4, -1.9], "RPBE": [-23.8, -20.5, -18.2], "range": [23.8, 20.5, 18.1], "range_without_RPBE": [0.7, 1.4, 1.8]}}}, "in_rev-vdW-DF2": {"apart": {"(CH3)2NNH2*": "N to 1 Rh (×2)", "H*": "H to 3 Rh"}, "along_the_path": {"before": {"eV_against_the_top_on_the_structures_mesh": -0.59, "parting_C6–H9_Å": 1.12, "bonded": "N to 1 Rh"}, "top": {"eV_against_the_top_on_the_structures_mesh": 0.0, "parting_C6–H9_Å": 1.57, "bonded": "C to 1 Rh; H to 2 Rh; N to 1 Rh"}, "after": {"eV_against_the_top_on_the_structures_mesh": -0.29, "parting_C6–H9_Å": 2.18, "bonded": "C to 1 Rh; H to 3 Rh; N to 1 Rh"}}, "at_the_top": {"bonds_to_the_slab_Å": {"C6–Rh(s)": [2.38], "H9–Rh(s)": [1.74, 2.0], "N10–Rh(s)": [2.15]}, "own_bonds_Å": {"C1–N5": 1.45, "N5–C6": 1.42, "N5–N10": 1.44}, "bader_charge_e": 0.15, "bader_charges_e": {"C1": 0.32, "N5": -0.7, "C6": 0.23, "N10": -0.67}, "work_function_eV": {"the_layer_alone": 3.09, "with_it": 2.9}, "wavenumbers_cm-1": "831i 123 139 172 187 243 267 346 419 435 476 579 638 696 812 974 1001 1075 1082 1094 1148 1243 1364 1371 1392 1415 1425 1449 1546 2698 2972 3012 3047 3082 3204 3319", "to_the_nearest_spectators_Å": ["H12–N(l) 1.91", "H11–N(l) 2.32", "H8–H(l) 2.45"], "structure_Å": "C1 0.00 0.00 3.07; H2 -0.55 -0.10 2.10; H3 -0.47 0.80 3.66; H4 -0.07 -0.94 3.63; N5 1.40 0.30 2.86; C6 2.17 -0.77 2.31; H7 3.24 -0.59 2.35; H8 1.92 -1.70 2.83; H9 1.40 -1.32 1.06; N10 1.56 1.51 2.09; H11 1.03 2.27 2.54; H12 2.57 1.71 2.13; Rh(s) 2.63 -0.74 -0.02; Rh(s) -0.09 -0.74 -0.14; Rh(s) 1.28 1.61 -0.05; N(l) 4.48 1.69 2.06; N(l) -0.17 4.20 2.06; H(l) 3.35 -3.54 2.08"}}, "notes": ["Some of the clean face's values are from a cell of another width.", "In RPBE the reactant lies above the free molecule at this structure, so barriers and rates from that state mean little there."], "doubts": ["The barrier to getting through the layer from the gas has no estimate here, and may be what limits this step."], "run_times": ["a search for a fragment's layers with the learned potential PET-MAD (220 atoms): 6,507 s on 16 vCPUs (AMD EPYC).", "anneals by molecular dynamics, and relaxations with a learned potential, and not DFT (160 atoms): 91 s on one shared H100.", "relaxations with a learned potential, and not DFT (160 atoms): 2 s on one shared H100.", "rev-vdW-DF2 relaxation of a slab in our DFT code, 4 runs (160 atoms): 304 to 665 s each on 16 vCPUs (AMD EPYC).", "rev-vdW-DF2 single point on a slab in our DFT code, with a search for lower electronic states, 3 runs (160 to 172 atoms): 145 to 1,406 s each on 16 vCPUs (AMD EPYC, Intel Xeon).", "a search for a fragment's poses with the learned potential PET-MAD (112 atoms): 608 s on 16 vCPUs (AMD EPYC).", "a search for a step's saddles with the learned potential PET-MAD, 2 runs (112 to 172 atoms): 1,105 to 1,890 s each on 16 vCPUs (AMD EPYC, Intel Xeon).", "a search for a fragment's poses among spectators with the learned potential PET-MAD (172 atoms): 1,295 s on 16 vCPUs (Intel Xeon).", "rev-vdW-DF2 search for a saddle and its ends in our DFT code, with the learned potential PET-MAD choosing the steps (172 atoms): 3,822 s on 16 vCPUs (Intel Xeon).", "r²SCAN+rVV10 single point on a slab in our DFT code, with a search for lower electronic states, 2 runs (160 to 172 atoms): 426 to 1,473 s each on 16 vCPUs (AMD EPYC, Intel Xeon).", "optB88-vdW single point on a slab in our DFT code, with a search for lower electronic states, 2 runs (160 to 172 atoms): 123 to 146 s each on 16 vCPUs (AMD EPYC).", "RPBE single point on a slab in our DFT code, with a search for lower electronic states, 2 runs (160 to 172 atoms): 111 to 175 s each on 16 vCPUs (AMD EPYC).", "rev-vdW-DF2 force constants of an adsorbate by finite differences in our DFT code, 2 runs (172 atoms): 1,423 to 1,575 s each on 16 vCPUs (AMD EPYC)."]}